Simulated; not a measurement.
{"formula": "V5Ir4Pd", "space_group": "P4/mmm", "property": "orbital make-up of the electronic states", "method": {"name": "r²SCAN, with Löwdin's projections of the states", "program": "our DFT code", "known_error": "In our tests on 61 crystals, our DFT code and VASP agreed within 0.05 eV on a centre and 1 point on a share nine times in ten, but another choice of orbitals often changes a share by 10 to 60% of itself, and typically moves a centre by 0.1 eV, or by 0.3 for an early metal's d and 0.7 for a metal's p."}, "notes": ["Our DFT code projects the states on free atoms' orbitals, made orthogonal by Löwdin's method, and our own script averages over energy, so counts and shares are approximate.", "A shell's centre is the mean energy of the middle 80% of its filled states, over all its element's atoms, and its marks are the means around their 10% and 90% points. Its count includes its share of the bonds, so a formally empty shell has one too.", "Energies are from the Fermi level, and states are counted down to −12 eV, or −17 for V 3d. A shell may have gaps between its marks, so its centre is a mean and needn't be a level. Weight in a distant band can pull a mark far out, and the centre too.", "Densities of states are of both spins, and are converged to about 5%, except beside narrow peaks and in dips. Those at the Fermi level are averaged over about 0.1 eV, so beside a steep edge they take in its tail.", "The rest of the states lies in shells that aren't named, such as most elements' outer s, or in no orbital, as between the atoms. Most metals' empty p shells aren't projected on, so their neighbours' counts and shares take in part of that weight.", "These states are calculated without spin–orbit coupling, which would split Ir 5d.", "The remaining notes are on the crystal's structure and ground state.", "r²SCAN can give a metal moments that are too large, or that the real one lacks, and can choose the wrong order."], "structure": {"cell": {"a": 2.733, "c": 18.434}, "sites": [["V", "1a", 0, 0, 0], ["V", "2g", 0, 0, 0.1981], ["V", "2g", 0, 0, 0.3947], ["Ir", "2h", 0.5, 0.5, 0.0986], ["Ir", "2h", 0.5, 0.5, 0.2967], ["Pd", "1d", 0.5, 0.5, 0.5]], "relaxed_in": "r²SCAN", "starting_structure": "a calculated one from the Alexandria database"}, "values": {"filled_shells": {"V 3d": {"electrons_per_atom": 3.9, "centre_eV": -2.02, "lower_mark_eV": -5.1, "upper_mark_eV": -0.3}, "Ir 5d": {"electrons_per_atom": 7.9, "centre_eV": -3.58, "lower_mark_eV": -5.6, "upper_mark_eV": -1.2}, "Pd 4d": {"electrons_per_atom": 9.2, "centre_eV": -3.82, "lower_mark_eV": -5.3, "upper_mark_eV": -2.0}}, "states_at_the_fermi_level_per_eV_per_atom": 0.94, "mean_states_per_eV_per_atom_in_ranges_from_the_fermi_level": {"−1.5 to 0 eV": 1.03, "−0.3 to 0 eV": 1.05, "0 to 0.3 eV": 0.83, "0 to 1.5 eV": 0.99}, "shares_at_the_fermi_level_percent": {"V 3d": 68, "Ir 5d": 20, "Pd 4d": 2, "the rest": 11}, "states_at_the_fermi_level_per_eV_per_atom_of_its_element": {"V 3d": 1.27, "Ir 5d": 0.47, "Pd 4d": 0.16}}, "ground_state": {"method": "r²SCAN", "program": "our DFT code", "energy_above_hull_meV_per_atom": 66, "magnetic_order": "antiferromagnetic"}, "notes_on_the_results": {"notes": ["Within 1.5 eV of the Fermi level the density of states, per eV and atom and averaged over about 0.1 eV, is highest (1.44) at +1.20 eV. Within 1.5 eV of the Fermi level it is lowest (0.72) at +0.30 eV."]}, "run_times": {"this_property": ["Our DFT code, r²SCAN single point with density of states (20 atoms, 9×9×9 k-mesh, 17×17×17 k-mesh for the density of states, spin-polarised): 7.7 min on 16 vCPUs (Intel Xeon)."]}}